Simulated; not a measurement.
{"subject": "Diffusion of one Cr adatom on bare NiAl(110)", "series": ["Adatoms on bare NiAl(110), in which the adatom changes", "Cr adatoms on bare faces of compounds and semiconductors, in which the substrate changes"], "substrate": "The cell has Al₃₂Ni₃₂ and one adatom, in 11.43 × 9.90 Å at 125°, and is 21.6 Å high. The slab was cut from the bulk crystal, with 4 atomic layers. The lowest 2 are held at the bulk's places. Its lattice constants are r²SCAN+rVV10's. The clean slab was relaxed in each semilocal method, also from one random shake, which found nothing lower by over 0.02 eV.", "method": {"r²SCAN+rVV10": "Plane-wave PAW in the DFT code, with a cutoff of 510 eV (the middle of a smooth one), 3 × 3 k-points centred on Γ, Gaussian smearing of 0.15 eV extrapolated to zero, and a dipole correction. Spin is collinear, with a free moment. Each site and saddle is converged to 0.03 eV/Å on DFT's own forces, and each saddle's DFT curvature along its path is negative or nearly zero, unless a doubt says otherwise. Forces had an SCF tolerance of 1e-6 eV an atom, which is looser than the default. Each energy had the default, and the program's search for lower electronic states.", "rev-vdW-DF2": "Converged in the same way in the same cell, with a cutoff of 420 eV. Its points began at r²SCAN+rVV10's, and it had no search of its own for other sites or paths.", "RPBE": "Converged in the same way in the same cell, with a cutoff of 420 eV. Its points began at r²SCAN+rVV10's, and it had no search of its own for other sites or paths.", "search": "The learned potential PET-OMat-S v1.0.0, corrected to this case's 16 r²SCAN+rVV10 points, proposed the structures. From 5 unlike places it found 3 sites and traced 4 paths between sites. Exchange with the surface's atoms isn't covered. Every energy here is DFT's, but which sites a saddle joins, and the stability of each point in other directions, rest on that corrected potential.", "left_out": "The energies have no zero-point or thermal part, and no spin–orbit coupling. The cell is neutral, and the surface has no defects but those named."}, "known_errors": ["Against 87 measured barriers on flat faces, mostly of metals, r²SCAN+rVV10's median error is 26% (0.08 eV), more often too high than too low, which misses our mark of 20%. Between cases that share an adatom or a substrate and differ by over 0.1 eV, it has the right order in 169 of 186 pairs, with a mean error of 47% of the mean difference. The measurements have errors too, and those of different laboratories sometimes differ severalfold. Only 9 of them aren't on metals (Ge(001), Si(001), TiO2(110), graphene), and there the median error is 31% (0.09 eV), or 26% in PBEsol.", "Against 26 measured adsorption energies of metal atoms, nearly all on metals, r²SCAN+rVV10's median error is 26% (0.53 eV; always guessing the measured median gives 15%), and it binds too strongly in 21. That misses our mark of 10%.", "A harder search from other starts, begun on another potential, was made for 19 random cases of this sort (4 slower ones, on the less symmetric faces above all, had not ended, and may do worse). It changed 1 of 18 barriers by over 0.03 eV (+0.12 eV), and 3 more had a value in only one of the searches. Rearranged structures are only met by chance, and it met one over 0.1 eV below the usual search's lowest in 4 of those cases. In one its lowest site was 0.1 eV (3%) lower.", "Thicker or wider slabs of this sort weren't tried with an adatom."], "meanings": "An adsorption energy is from the clean slab and the free atom, and is negative where the atom binds. A barrier for hopping is the highest saddle on the lowest route that was found from the adatom's lowest site to a copy of it, less that site's energy. A structure counts as rearranged, and not as a site, if an atom of the slab has left its place, or if the adatom lies over 2 Å below where it would touch the slab from above (by covalent radii).", "energies_eV": {"barrier for hopping, in the easiest direction": {"r²SCAN+rVV10": 0.276, "rev-vdW-DF2": 0.292, "RPBE": 0.256}, "barrier for hopping, in any other direction": {"r²SCAN+rVV10": 0.407, "rev-vdW-DF2": 0.394, "RPBE": 0.335}, "adsorption energy": {"r²SCAN+rVV10": -2.58, "rev-vdW-DF2": -2.536, "RPBE": -2.124}}, "agreement_between_methods": ["The barrier for hopping spans 0.036 eV among these 3 methods, or 13% of their mean size.", "The adsorption energy spans 0.456 eV among these 3 methods, or 19% of their mean size.", "They agree on the sign of each energy that more than one of them gives."], "rates_per_second": {"about": "At 25, 100, 250 and 400 °C, for crossing one copy of that saddle from the site that its barrier counts from, by transition-state theory with no tunnelling or recrossing. Every method takes r²SCAN+rVV10's prefactors, which treat the adatom alone, on a held slab, as a quantum harmonic oscillator. The prefactors haven't been checked against measurements, and an error of 0.1 eV in a barrier changes a rate 49-fold at 25 °C and 5.6-fold at 400 °C.", "hopping, in the easiest direction": {"prefactor": "3.4e12, 3.4e12, 3.4e12, 3.3e12 (from vibrations of 2.6, 2.7 and 5.3 THz at the site, and 2.0 and 5.5 THz across the saddle)", "r²SCAN+rVV10": "7.3e7, 6.3e8, 7.4e9, 2.9e10", "rev-vdW-DF2": "3.9e7, 3.8e8, 5.2e9, 2.2e10", "RPBE": "1.6e8, 1.2e9, 1.1e10, 4.1e10", "fastest_over_slowest": "4.1, 3.1, 2.2, 1.9"}, "hopping, in any other direction": {"prefactor": "2.0e12, 2.0e12, 2.0e12, 2.0e12 (from vibrations of 2.6, 2.7 and 5.3 THz at the site, and 3.4 and 5.2 THz across the saddle)", "r²SCAN+rVV10": "2.7e5, 6.5e6, 2.5e8, 1.8e9", "rev-vdW-DF2": "4.5e5, 9.8e6, 3.3e8, 2.3e9", "RPBE": "4.5e6, 6.1e7, 1.2e9, 6.3e9", "fastest_over_slowest": "16, 9.4, 4.9, 3.5"}}, "routes_in_r²SCAN+rVV10": {"barrier for hopping, in the easiest direction": "The route runs along [001]. On the corrected potential the route has 1 move, of 2.9 Å, and advances by (2.9, 0.0) Å.", "barrier for hopping, in any other direction": "The route runs across [001]. On the corrected potential the route has 3 moves, of 1.5, 2.6 and 1.5 Å, and advances by (0.0, 4.0) Å."}, "sites_and_saddles_in_r²SCAN+rVV10": {"lowest site": {"nearest_neighbours_A": "2 Ni at 2.52, 2 Al at 2.79", "height_over_the_clean_slab's_outermost_atom_A": 1.87, "most_displaced_atom_of_the_slab": "Ni, by 0.04 Å", "adatom's_Bader_charge_e": 0.43, "adatom's_Hirshfeld_moment_muB": 4.43, "cell's_moment_muB": 4.86, "change_in_the_work_function_eV": -0.85, "atoms_around_the_adatom_A": "Cr 0.00 0.00 0.00; Ni 1.47 0.00 -2.04; Ni -1.47 0.00 -2.04; Al 0.00 -2.05 -1.89; Al 0.00 2.05 -1.89; Al 0.00 0.00 -3.96; Al 2.86 -2.02 -1.87; Al 2.86 2.02 -1.87; Al -2.86 -2.02 -1.87; Al -2.86 2.02 -1.87"}, "saddle of the hop in the easiest direction": {"energy_over_the_lowest_site_eV": 0.276, "nearest_neighbours_A": "1 Ni at 2.37, 1 Al at 2.79, 1 Al at 2.80", "height_over_the_clean_slab's_outermost_atom_A": 1.98, "most_displaced_atom_of_the_slab": "Ni, by 0.08 Å", "adatom's_Bader_charge_e": 0.4, "adatom's_Hirshfeld_moment_muB": 4.57, "cell's_moment_muB": 4.75, "change_in_the_work_function_eV": -0.9, "adatom's_rough_share_of_the_motion_along_the_path": 0.95, "atoms_around_the_adatom_A": "Cr 0.00 0.00 0.00; Ni -0.01 -0.78 -2.24; Al 1.43 1.32 -2.00; Al -1.45 1.32 -2.00; Ni 2.83 -0.72 -2.15; Ni -2.85 -0.72 -2.15; Al 1.42 -2.76 -1.98; Al -1.44 -2.75 -1.98; Ni -0.01 3.33 -2.16"}, "saddle of the hop in another direction": {"energy_over_the_lowest_site_eV": 0.407, "nearest_neighbours_A": "2 Al at 2.58, 1 Ni at 2.80, 1 Ni at 2.90", "height_over_the_clean_slab's_outermost_atom_A": 1.96, "most_displaced_atom_of_the_slab": "Al, by 0.16 Å", "adatom's_Bader_charge_e": 0.25, "adatom's_Hirshfeld_moment_muB": 4.54, "cell's_moment_muB": 4.88, "change_in_the_work_function_eV": -0.88, "adatom's_rough_share_of_the_motion_along_the_path": 0.95, "atoms_around_the_adatom_A": "Cr 0.00 0.00 0.00; Al 1.52 0.07 -2.08; Al -1.54 0.07 -2.07; Ni -0.01 -1.89 -2.07; Ni -0.01 2.03 -2.07; Ni -0.01 0.07 -4.09; Ni 2.90 -1.97 -2.14; Ni -2.91 -1.97 -2.14; Ni 2.90 2.11 -2.15; Ni -2.92 2.11 -2.14"}}, "clean_surface": {"work_function_eV": {"r²SCAN+rVV10": 4.87, "rev-vdW-DF2": 4.87, "RPBE": 4.61}, "top_layer's_d_band_centre_from_the_Fermi_level_eV": {"r²SCAN+rVV10": {"Ni": -1.64}}}, "free_atom": {"moment_muB": {"r²SCAN+rVV10": 6.0, "rev-vdW-DF2": 6.0, "RPBE": 6.0}}, "run_times": ["r²SCAN+rVV10 relaxation of a clean slab (64 atoms): 407 s on 16 vCPUs (AMD EPYC).", "search for sites and paths on the learned potential PET-OMat-S v1.0.0 (65 atoms): 48 s on 8 vCPUs (Intel Xeon).", "r²SCAN+rVV10 single points that steer the search in the DFT code, 4 runs (65 atoms): 13 to 16 s each on one H100.", "search for sites and paths on the learned potential PET-OMat-S v1.0.0, corrected to the DFT points so far, 2 runs (65 atoms): 122 to 124 s each on 8 vCPUs (AMD EPYC).", "r²SCAN+rVV10 points that settle a minimum, and its search for lower states, in the DFT code (65 atoms): 38 s on one H100.", "r²SCAN+rVV10 points that settle a saddle, and its search for lower states, in the DFT code, 2 runs (65 atoms): 40 to 46 s each on one H100.", "r²SCAN+rVV10 single point of a clean slab, with the search for lower states, in the DFT code (64 atoms): 502 s on 16 vCPUs (AMD EPYC).", "r²SCAN+rVV10 states of a free atom in the DFT code (1 atoms): 31 s on 8 vCPUs (AMD EPYC).", "r²SCAN+rVV10 single points for the adatom's vibrations in the DFT code, 3 runs (65 atoms): 28 to 30 s each on one H100.", "rev-vdW-DF2 relaxation of a clean slab, 2 runs (64 atoms): 36 to 160 s each on 16 vCPUs (AMD EPYC).", "rev-vdW-DF2 single point of a clean slab, with the search for lower states, in the DFT code (64 atoms): 246 s on 16 vCPUs (Intel Xeon).", "rev-vdW-DF2 states of a free atom in the DFT code (1 atoms): 19 s on 8 vCPUs (AMD EPYC).", "rev-vdW-DF2 points that settle a minimum, and its search for lower states, in the DFT code (65 atoms): 29 s on one H100.", "rev-vdW-DF2 points that settle a saddle, and its search for lower states, in the DFT code, 2 runs (65 atoms): 29 to 30 s each on one H100.", "RPBE relaxation of a clean slab, 2 runs (64 atoms): 27 to 177 s each on 16 vCPUs (AMD EPYC).", "RPBE single point of a clean slab, with the search for lower states, in the DFT code (64 atoms): 148 s on 16 vCPUs (AMD EPYC).", "RPBE states of a free atom in the DFT code (1 atoms): 10 s on 8 vCPUs (AMD EPYC).", "RPBE points that settle a minimum, and its search for lower states, in the DFT code (65 atoms): 42 s on one H100.", "RPBE points that settle a saddle, and its search for lower states, in the DFT code, 2 runs (65 atoms): 40 to 73 s each on one H100."]}